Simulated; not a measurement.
{"formula": "AmMoO6", "space_group": "P2_1/c", "property": "relaxed structure and formation energy", "method": {"name": "r²SCAN", "program": "dft", "known_error": "On compounds of Pa to Cm in our tests, with or without rVV10, it missed over 50 measured formation enthalpies by 0.07 to 0.08 eV per atom and 147 volumes by 2.2% on average."}, "notes": ["DFT took every step of the relaxation. No distortion of lower symmetry was looked for, except any that an order of spins or orbitals brings, so the crystal may be unstable against one.", "The values with spin–orbit coupling rest on a further run, with no atom moved and the spins started along c. All the others leave it out. With Pa to Cm we haven't tested the coupling's effect on the formation energy against measurement, and it can differ much between functionals and between programs.", "The hull is built from a list of measured and predicted phases of these elements, in the same method. Most of those were relaxed by a learned potential and then loosely by DFT, which in a few left the potential's cell as it was.", "In our tests the cohesive energies of 22 transition metals missed by 0.4 eV per atom on average, and a compound carries its elements' errors in proportion.", "In our tests the cohesive energies of Th to Cm missed by up to 1 eV per atom.", "The density takes Am's mass number as 243.", "A label such as O1 counts that element's sites, in the structure's order.", "The formation energy is relative to distorted double hcp Am (antiferromagnetic in r²SCAN, unlike the real metal), bcc Mo and O₂ molecules.", "Our list of phases has no other structure of this formula, so none was compared.", "Nearly all the compounds of Am from which the hull is built are copies of like elements' compounds, so a missing competing phase is likelier than usual.", "A partly filled 5f shell has several states in r²SCAN, and a calculation can end in one that is up to 0.1 eV per atom above the lowest, with another gap and another ranking of the magnetic orders. In our tests against measurement, r²SCAN bound trivalent americium too weakly, by about 0.8 eV for each Am atom, and tetravalent by 0.4. So it can make americium divalent where it really isn't.", "The moments on americium are the spins alone, without the orbital moment, which opposes the spin and is usually as large or larger. The real moments on americium, and their order, may be quite different, or they may vanish.", "Americium has no stable isotope, so this crystal is radioactive.", "r²SCAN can choose the wrong magnetic order, or give one to a crystal that really has none."], "caution": "Some of these results are doubtful; see the notes after them.", "structure": {"cell": {"a": 7.274, "b": 5.665, "c": 13.847, "beta": 103.38}, "sites": [["Am", "4e", 0.1768, 0.2122, 0.354], ["Mo", "4e", 0.2803, 0.579, 0.6093], ["O", "4e", 0.1028, 0.4761, 0.2924], ["O", "4e", 0.1243, 0.6841, 0.1125], ["O", "4e", 0.202, 0.0936, 1.0014], ["O", "4e", 0.2451, 0.5517, 0.9133], ["O", "4e", 0.2797, 0.0935, 0.2147], ["O", "4e", 0.4887, 0.1811, 0.886]], "relaxed_in": "r²SCAN", "before_relaxation": {"source": "a guess, made by putting other elements into another crystal's structure, with its cell estimated from like compounds, by learned potentials and a fit to DFT's volumes", "space_group": "P2_1/c", "cell": {"a": 7.312, "b": 5.85, "c": 14.042, "beta": 102.88}, "sites": [["Am", "4e", 0.166, 0.2366, 0.3409], ["Mo", "4e", 0.288, 0.5498, 0.6068], ["O", "4e", 0.0881, 0.5012, 0.2822], ["O", "4e", 0.1229, 0.7317, 0.1127], ["O", "4e", 0.2262, 0.0886, 0.9924], ["O", "4e", 0.2325, 0.5295, 0.896], ["O", "4e", 0.2758, 0.1447, 0.201], ["O", "4e", 0.4831, 0.1618, 0.8749]]}}, "values": {"formation_energy_eV_per_atom": -2.132, "energy_above_hull_meV_per_atom": 65, "cohesive_energy_eV_per_atom": 5.25, "band_gap_eV": 1.4, "gap_is_direct": false, "least_direct_gap_eV": 1.45, "density_g_per_cm3": 5.2, "volume_Å3_per_atom": 17.35, "magnetic_order": "ferrimagnetic", "kind_of_order_is_decided_in_this_method": false, "net_moment_μB_per_formula_unit": 1.5, "formation_energy_with_spin_orbit_eV_per_atom": -2.209, "band_gap_with_spin_orbit_eV": 1.31, "dimensions_of_bonding": 3, "is_polar": false, "nearest_neighbours_Å": {"Am–O": 1.72, "Mo–O": 1.76}, "neighbours": {"Am": "6 O (2 at 1.72 to 1.74 and 4 at 2.29 to 2.35 Å, the nearest two 179° apart) [1 more O at 2.85 Å]", "Mo": "4 O (2 at 1.76 and 2 at 1.77 Å) [MoO₄ tetrahedron]", "O1 and O4": "1 Am at 1.72 to 1.74 Å", "O2, O3, O5 and O6": "1 Mo at 1.76 to 1.77 Å and 1 Am at 2.29 to 2.35 Å"}, "shortest_distances_of_other_pairs_Å": {"Am–Mo": 3.67}, "lowest_mixture_of_other_formulas": [{"formula": "MoO3", "space_group": "P2_1/c", "share_of_atoms": 0.5, "formation_energy_eV_per_atom": -2.069, "structure_is_from": "the Materials Project"}, {"formula": "AmO2", "space_group": "Fm-3m", "share_of_atoms": 0.375, "formation_energy_eV_per_atom": -3.092}, {"formula": "O2", "space_group": "C2/m", "share_of_atoms": 0.125, "formation_energy_eV_per_atom": -0.028, "structure_is_from": "the Materials Project"}], "energy_above_that_mixture_meV_per_atom": 65}, "notes_on_the_results": {"notes": ["Through its 6 O, Am shares corners with 4 Mo. Through its 4 O, Mo shares corners with 4 Am.", "The MoO₃ in the mixture lies 28 meV per atom below a measured form, which is in space group Pnma (COD 9014987).", "The relaxed crystal is itself among the listed phases, one built by analogy with a form of UMoO₆.", "The magnetic order is undecided, since the lowest states are too close to rank with confidence.", "The gap depends on the order: in r²SCAN and on the same k-points, another state, with opposed spins and no net moment, has a gap that is 0.11 eV wider.", "The band gap is indirect, from the zone-boundary point k = (0.5, 0.5, 0) to the zone-boundary point k = (0, 0, 0.5). Both edges of the gap belong to the majority spin. The least direct gap within one spin lies at the zone-boundary point k = (0, 0, 0.5). r²SCAN puts the filled 5f levels of americium too high and the empty ones too low, so the real gap may be much wider than r²SCAN's, as it was by 1.5 to 2 eV in our tests of three dioxides. Here k is in the reciprocal axes of the conventional cell."]}, "run_times": {"relaxation_and_ground_state": ["r²SCAN single point, 34 runs (spin-polarised): from 29 s (32 atoms, 18 k-points, light settings) to 9.5 min (32 atoms, 96 k-points) on 16 vCPUs, summing to 76 min.", "r²SCAN single point (32 atoms, 18 k-points, light settings): 44 s on 4 vCPUs (Intel Xeon).", "r²SCAN relaxation (32 atoms, 18 k-points, spin-polarised, 16 steps): 8.8 min on 16 vCPUs (Intel Xeon).", "r²SCAN single point with band energies, 3 runs (32 atoms, spin-polarised): from 1.9 min (12 k-points, bands at 14 k-points) to 10 min (96 k-points, bands at 82 k-points) on 16 vCPUs, summing to 19 min.", "r²SCAN+SOC single point with band energies (32 atoms, 12 k-points, bands at 14 k-points): 15 min on 16 vCPUs (Intel Xeon).", "Together these used 32 vCPU-hours."]}}